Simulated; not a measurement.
{"formula": "TaCoAl", "space_group": "P-62m", "property": "electric field gradients and quadrupole couplings", "method": {"name": "r²SCAN", "program": "dft", "known_error": "In our tests on 74 crystals, none a known magnet or with a U, 83 quadrupole couplings lay typically 10% from the measured ones, but small ones can be far off, and in four salts with nearly degenerate d orbitals Fe's Mössbauer splittings were mostly 1.6 to 3 times too large."}, "notes": ["The gradients are for atoms at rest. Vzz is the tensor's principal value of largest size. A coupling is the size of eQVzz/h, for the isotope's tabulated quadrupole moment Q (Stone, IAEA, INDC(NDS)-0833, 2021). A site's number counts its element's sites in the structure's order.", "Spin–orbit coupling is left out, which can move the gradients at and beside Ta. In our tests it moved some heavy elements' by next to nothing, and Bi's in Bi₂Se₃ by over half.", "The gradients are those of the magnetic state, whose order, uneven filling of the orbitals or slight distortion can give a site a gradient or an asymmetry that the structure's symmetry forbids. Where it makes a site's atoms differ, the largest is given. An NQR line leaves out the hyperfine field of that order, which would split it.", "The remaining notes are on the crystal's structure and ground state.", "r²SCAN puts the magnetic metals Cr, Fe and Co too low in energy beside many of their compounds, so one that has been made can seem unstable, most of all where that element is among its competing phases.", "r²SCAN can give a metal moments that are too large, or that the real one lacks, and can choose the wrong order."], "caution": "Some of these results are doubtful; see the notes after them.", "structure": {"cell": {"a": 6.939, "c": 3.054}, "sites": [["Ta", "3f", 0.3908, 0, 0], ["Co", "1a", 0, 0, 0], ["Co", "2d", "1/3", "2/3", 0.5], ["Al", "3g", 0.7321, 0, 0.5]], "relaxed_in": "r²SCAN", "starting_structure": "a calculated one from the Alexandria database"}, "values": {"sites": {"Ta": {"Vzz_1e21_V_per_m2": -21.4, "asymmetry": 0.7, "isotope": "181Ta", "quadrupole_coupling_size_MHz": 1643, "highest_NQR_line_MHz": 334}, "Co1": {"Vzz_1e21_V_per_m2": 7.07, "asymmetry": 0.0, "isotope": "59Co", "quadrupole_coupling_size_MHz": 71.8, "highest_NQR_line_MHz": 15.4}, "Co2": {"Vzz_1e21_V_per_m2": 5.71, "asymmetry": 0.0, "isotope": "59Co", "quadrupole_coupling_size_MHz": 58.0, "highest_NQR_line_MHz": 12.4}, "Al": {"Vzz_1e21_V_per_m2": 1.54, "asymmetry": 0.05, "Vzz_axis": "along c", "isotope": "27Al", "quadrupole_coupling_size_MHz": 5.48, "highest_NQR_line_MHz": 1.64}}}, "ground_state": {"method": "r²SCAN", "program": "dft", "energy_above_hull_meV_per_atom": 109, "magnetic_order": "ferromagnetic"}, "notes_on_the_results": {"notes": ["By Löwdin's projections, Al's p orbital along the axis of Vzz holds 0.78 electrons, and the two across it 0.90 each on average. These counts move charge from anions to cations, so they compare only between sites with like neighbours, and to about 0.03 electron. In our tests an imbalance of under 0.2 electron followed the gradient poorly.", "At Ta, Co1 and Co2, a coarser mesh of k-points may change the gradient by up to a quarter, or by 0.04 × 10²¹ V/m² where it is small."]}, "run_times": {"this_property": ["r²SCAN single point with electric field gradients, 2 runs (9 atoms, spin-polarised): 41 s (1,701 k-points) and 95 s (3,888 k-points) on 16 vCPUs (AMD EPYC).", "r²SCAN single point (9 atoms, 784 k-points, spin-polarised): 1.8 min on 4 vCPUs (AMD EPYC).", "Together these used 43 vCPU-minutes."]}}